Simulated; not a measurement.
{"material": "amorphous SiO₂/largely crystalline HfO₂ with an oxide layer of 75% Ti and 25% Te", "family": "dipole layers between amorphous silica and largely crystalline hafnia", "design": {"dopant": "Ti", "codopant": "Te", "share": 25}, "added_cations_1e14_per_cm2": {"Te": 1.81, "Ti": 5.44}, "method": "Learned potentials made this structure. NEP89 quenched the two films, and PET-MAD relaxed them, and then, with every mass set to 25 u, melted the middle of the stack at 5000 K, held it at 3200 K for 4.5 ps, cooled it to 1400 K in 9 ps and then to 100 K, and relaxed it. r²SCAN at 500 eV (PAW, Γ point, dipole correction) then relaxed it for up to 12 steps, towards 0.12 eV/Å. Atoms tagged 0 stayed where the potentials put them, and those tagged 2 moved as one body. The undoped stacks' and crystalline oxides' values were calculated beforehand in the DFT code, with the same PAW files. A threshold shift is the vacuum step of a blank, which is the same stack with a layer of HfO₂, less this stack's.", "check_against_measurements": "This method missed its check: for six elements, differences between mean shifts were 0.32 V off, where 0.25 was allowed and predicting no change gives 0.44. That supports a large change's direction, and not its size. The other quantities are unchecked. No measured shift was compared for Te. Measured with Ti alone, in other stacks: about +0.25 V for 1 nm of its oxide (Maeng et al., Applied Physics Letters 96, 082905, 2010).", "limits": "There is no silicon channel, gate metal or fixed charge, and the layer was put at the interface by hand. The potentials have no explicit long-range electrostatics. PET-MAD's energies favour large dipoles more than r²SCAN's do, so it probably exaggerates differences between layers. The slab's free faces can set its gap. The melt's height is fixed by an assumed volume for each oxide, which the added thickness mostly repeats.", "note": "This is one small glass. Its step scatters from glass to glass by 0.6 to 1.2 V, depending on the layer, so only the mean of many is a prediction. A state's shares are as the DFT code divides it among the atoms, and another division would give other shares.", "zero_of_the_shifts": "The blank only adds HfO₂ to HfO₂, which should shift nothing, yet its vacuum step lies 0.26 ± 0.05 V from that of the stack with no layer, for an unknown cause. So the zero of these shifts is unsure by about that much, and those from the blank were mostly more negative than the measured ones.", "threshold_shift_of_all_cells_V": {"mean": -0.373, "standard_error": 0.063, "cells": 126, "mean_from_the_stack_with_no_layer": -0.104}, "r2SCAN": {"vacuum_step_hafnia_less_silica_eV": -1.9, "slab_gap_eV": 3.322, "highest_filled_state_shares": {"Si": 0.01, "O": 0.85, "Hf": 0.02, "Ti": 0.02, "Te": 0.11}, "lowest_empty_state_shares": {"Si": 0.0, "O": 0.19, "Hf": 0.03, "Ti": 0.78, "Te": 0.0}, "threshold_shift_V": 0.048, "largest_force_left_eV_per_angstrom": 0.112, "dopants": {"Te": {"effective_coordination_number": 3.05, "oxygen_bond_angstrom": 1.905, "share_of_its_oxygens_on_Si": 0.5, "share_of_its_oxygens_on_Hf": 0.17}, "Ti": {"effective_coordination_number": 4.61, "oxygen_bond_angstrom": 1.887, "share_of_its_oxygens_on_Si": 0.15, "share_of_its_oxygens_on_Hf": 0.81}}, "Si_O_Si_bridges": 43, "oxygens_on_one_Si": 10, "O_O_bonds": 0}, "structure_from_the_learned_potentials": {"cell_angstrom": [10.5, 10.5, 29.0], "elements": "Si Si Si O O O O O Si O O O O O O O O O Si O Si O O O Si O O O O O Si O Si O O Si Si O Si Si Si O O O Si O O O Si O O Si O Si Si O O O O O O O O Si O O O Si Si O Si Si Hf O O Hf Hf O Hf O O O O O O Hf O Hf O Hf Hf O O Hf Hf O O O O Hf O O Hf O O O O Hf Hf Hf O Hf O O O O O Hf O O O O O Hf O Hf Hf O Hf O O O Hf O Hf O O O O O Hf O O O O O Ti O Ti O O O Ti O O O O O Te O Te O Ti Ti O O Ti O", "tags": "101000110010010110110100101010110101100011110110011011010001100101011000122122212221121222221212122211121121112211112121112121221111222221211121111111111111111111111111", "positions_angstrom": [[3.589, 8.124, 12.713], [5.356, 6.507, 5.761], [5.518, 1.555, 9.111], [4.18, 5.397, 5.6], [1.628, 4.806, 5.529], [1.114, 8.47, 7.695], [4.719, 2.431, 10.206], [4.431, 3.882, 12.36], [8.049, 5.33, 5.973], [6.78, 2.412, 8.426], [0.46, 2.417, 12.717], [6.089, 2.103, 5.909], [2.906, 4.525, 7.824], [2.941, 1.666, 12.084], [0.042, 10.028, 5.897], [7.759, 3.365, 11.522], [4.082, 6.563, 12.532], [6.75, 5.894, 5.168], [2.889, 5.621, 9.01], [4.392, 9.103, 11.665], [1.043, 8.726, 6.103], [5.574, 8.067, 9.622], [2.514, 9.02, 5.544], [9.442, 9.755, 8.229], [0.391, 2.098, 9.299], [4.476, 9.098, 7.447], [1.977, 8.004, 12.344], [7.927, 3.803, 6.482], [1.0, 10.328, 12.563], [8.487, 1.21, 6.678], [8.881, 3.844, 10.495], [0.943, 1.088, 10.419], [0.017, 8.71, 8.853], [10.096, 4.569, 11.334], [3.513, 2.834, 5.888], [1.366, 1.291, 11.969], [6.151, 4.008, 15.681], [0.571, 7.324, 5.443], [4.574, 1.642, 6.261], [4.758, 7.742, 8.281], [4.381, 2.357, 11.789], [9.379, 2.527, 9.667], [5.869, 0.15, 9.884], [5.581, 1.585, 12.544], [0.358, 5.767, 5.882], [1.308, 3.403, 9.668], [0.916, 9.055, 10.145], [5.62, 6.753, 7.344], [9.351, 6.058, 8.408], [1.464, 5.877, 9.771], [8.627, 4.974, 9.37], [4.083, 9.208, 5.867], [3.931, 5.244, 10.2], [1.073, 4.633, 10.735], [9.804, 0.37, 7.101], [9.646, 7.402, 9.209], [4.896, 7.964, 5.142], [0.142, 5.61, 7.502], [4.504, 1.344, 7.865], [7.075, 8.998, 11.62], [2.087, 4.765, 11.996], [0.369, 1.413, 7.805], [4.37, 0.25, 5.443], [3.672, 5.186, 11.806], [9.456, 5.36, 5.146], [7.886, 1.367, 14.156], [3.315, 7.041, 8.448], [0.788, 8.932, 11.747], [5.738, 9.246, 10.734], [8.207, 6.273, 7.294], [3.06, 4.377, 6.201], [7.349, 2.369, 6.89], [7.423, 0.716, 15.998], [9.921, 5.202, 23.802], [6.425, 8.009, 23.857], [8.176, 0.007, 19.706], [1.175, 9.16, 23.426], [9.923, 10.452, 23.803], [8.172, 3.909, 23.431], [4.514, 6.175, 18.122], [1.173, 7.69, 22.036], [1.172, 5.166, 21.844], [2.922, 5.202, 23.797], [5.829, 10.11, 15.822], [0.359, 1.968, 15.372], [2.923, 1.326, 22.327], [2.278, 3.694, 17.029], [8.175, 9.159, 23.43], [6.42, 2.759, 23.858], [6.422, 1.323, 22.333], [1.172, 3.91, 23.425], [8.171, 2.438, 22.044], [4.712, 3.404, 18.325], [2.924, 6.576, 22.327], [1.165, 4.817, 19.784], [4.681, 10.415, 21.845], [6.37, 1.138, 20.228], [2.924, 8.012, 23.853], [4.678, 5.166, 21.846], [4.673, 3.91, 23.428], [2.873, 1.031, 20.022], [3.011, 6.311, 20.209], [10.081, 7.344, 18.529], [8.174, 7.689, 22.041], [6.422, 2.564, 16.48], [8.21, 6.289, 18.584], [8.172, 5.163, 21.847], [6.35, 7.408, 18.349], [8.376, 6.463, 15.458], [3.058, 5.454, 16.513], [4.676, 7.69, 22.039], [9.921, 1.324, 22.33], [10.092, 6.89, 16.574], [1.482, 6.086, 18.258], [1.077, 0.986, 18.061], [6.207, 6.287, 20.159], [8.172, 10.414, 21.848], [3.917, 9.482, 16.046], [6.422, 5.2, 23.804], [1.208, 8.626, 18.552], [3.042, 9.01, 20.018], [2.769, 3.706, 19.768], [1.171, 10.415, 21.843], [1.208, 10.328, 19.718], [9.926, 8.011, 23.854], [4.753, 10.114, 19.71], [4.677, 9.16, 23.428], [1.171, 2.439, 22.036], [3.002, 2.102, 18.035], [3.776, 8.692, 14.203], [6.867, 3.779, 19.531], [10.103, 6.365, 20.275], [6.424, 6.573, 22.331], [4.674, 2.44, 22.038], [9.922, 6.575, 22.329], [6.424, 10.45, 23.806], [2.924, 10.452, 23.796], [9.73, 8.408, 11.847], [2.921, 2.762, 23.851], [2.858, 7.639, 16.713], [4.602, 4.904, 19.732], [7.553, 7.092, 13.659], [9.923, 2.761, 23.855], [9.805, 3.981, 19.5], [7.257, 5.033, 16.228], [9.954, 0.874, 20.255], [8.309, 4.927, 19.834], [3.019, 0.713, 16.454], [0.542, 0.417, 16.291], [9.31, 10.436, 16.264], [9.621, 4.451, 14.558], [4.562, 8.75, 18.053], [6.219, 2.283, 18.534], [7.686, 1.095, 18.055], [6.57, 9.072, 19.543], [4.666, 4.639, 15.728], [6.51, 3.764, 14.122], [1.3, 9.382, 15.567], [0.709, 3.55, 14.35], [9.93, 7.68, 14.292], [8.336, 8.718, 13.121], [4.821, 0.984, 18.264], [0.883, 7.575, 15.353], [7.09, 2.51, 13.031], [7.298, 7.685, 16.61], [1.838, 6.028, 15.021], [2.9, 7.658, 18.688], [9.271, 9.027, 19.089]]}, "structure_after_r2SCAN": {"cell_angstrom": [10.5, 10.5, 29.0], "elements": "Si Si Si O O O O O Si O O O O O O O O O Si O Si O O O Si O O O O O Si O Si O O Si Si O Si Si Si O O O Si O O O Si O O Si O Si Si O O O O O O O O Si O O O Si Si O Si Si Hf O O Hf Hf O Hf O O O O O O Hf O Hf O Hf Hf O O Hf Hf O O O O Hf O O Hf O O O O Hf Hf Hf O Hf O O O O O Hf O O O O O Hf O Hf Hf O Hf O O O Hf O Hf O O O O O Hf O O O O O Ti O Ti O O O Ti O O O O O Te O Te O Ti Ti O O Ti O", "tags": "101000110010010110110100101010110101100011110110011011010001100101011000122122212221121222221212122211121121112211112121112121221111222221211121111111111111111111111111", "positions_angstrom": [[3.709, 8.052, 12.674], [5.356, 6.507, 5.761], [5.538, 1.524, 9.103], [4.18, 5.397, 5.6], [1.628, 4.806, 5.529], [1.114, 8.47, 7.695], [4.726, 2.348, 10.228], [4.442, 3.805, 12.369], [8.049, 5.33, 5.973], [6.78, 2.412, 8.426], [0.5, 2.347, 12.689], [6.089, 2.103, 5.909], [2.906, 4.525, 7.824], [2.986, 1.566, 12.131], [0.042, 10.028, 5.897], [7.748, 3.328, 11.475], [4.161, 6.486, 12.494], [6.75, 5.894, 5.168], [2.896, 5.614, 9.01], [4.508, 9.061, 11.66], [1.043, 8.726, 6.103], [5.614, 8.036, 9.602], [2.514, 9.02, 5.544], [9.442, 9.755, 8.229], [0.422, 2.075, 9.301], [4.476, 9.098, 7.447], [2.094, 7.985, 12.314], [7.927, 3.803, 6.482], [0.994, 10.264, 12.538], [8.487, 1.21, 6.678], [8.905, 3.811, 10.486], [1.039, 1.056, 10.383], [0.017, 8.71, 8.853], [10.11, 4.533, 11.344], [3.513, 2.834, 5.888], [1.411, 1.217, 11.947], [6.358, 3.88, 15.652], [0.571, 7.324, 5.443], [4.574, 1.642, 6.261], [4.758, 7.742, 8.281], [4.417, 2.273, 11.814], [9.41, 2.466, 9.713], [5.952, 0.119, 9.863], [5.626, 1.499, 12.556], [0.358, 5.767, 5.882], [1.308, 3.398, 9.658], [0.94, 9.028, 10.136], [5.62, 6.753, 7.344], [9.351, 6.058, 8.408], [1.478, 5.87, 9.785], [8.672, 4.936, 9.355], [4.083, 9.208, 5.867], [3.942, 5.186, 10.181], [1.084, 4.616, 10.732], [9.804, 0.37, 7.101], [9.639, 7.404, 9.209], [4.896, 7.964, 5.142], [0.142, 5.61, 7.502], [4.504, 1.344, 7.865], [7.188, 8.928, 11.572], [2.11, 4.731, 11.988], [0.369, 1.413, 7.805], [4.37, 0.25, 5.443], [3.706, 5.111, 11.786], [9.456, 5.36, 5.146], [8.032, 1.239, 14.066], [3.315, 7.041, 8.448], [0.856, 8.856, 11.731], [5.829, 9.209, 10.702], [8.207, 6.273, 7.294], [3.06, 4.377, 6.201], [7.349, 2.369, 6.89], [7.654, 0.593, 15.929], [10.201, 4.982, 23.752], [6.704, 7.789, 23.807], [8.45, -0.17, 19.647], [1.454, 8.94, 23.376], [10.203, 10.232, 23.753], [8.451, 3.689, 23.381], [4.753, 6.008, 18.094], [1.453, 7.47, 21.986], [1.451, 4.945, 21.794], [3.201, 4.982, 23.748], [6.085, 9.963, 15.752], [0.647, 1.822, 15.31], [3.203, 1.106, 22.278], [2.506, 3.526, 17.029], [8.454, 8.939, 23.381], [6.699, 2.539, 23.808], [6.702, 1.103, 22.283], [1.452, 3.69, 23.376], [8.45, 2.218, 21.994], [4.973, 3.222, 18.305], [3.203, 6.356, 22.278], [1.448, 4.642, 19.722], [4.961, 10.195, 21.795], [6.64, 0.963, 20.178], [3.203, 7.792, 23.803], [4.958, 4.946, 21.796], [4.953, 3.69, 23.378], [3.146, 0.839, 19.968], [3.254, 6.124, 20.168], [10.345, 7.168, 18.482], [8.453, 7.469, 21.992], [6.684, 2.442, 16.444], [8.476, 6.121, 18.545], [8.452, 4.942, 21.798], [6.599, 7.244, 18.322], [8.588, 6.361, 15.415], [3.248, 5.305, 16.499], [4.955, 7.47, 21.99], [10.2, 1.104, 22.28], [10.308, 6.737, 16.532], [1.758, 5.916, 18.186], [1.348, 0.794, 18.003], [6.472, 6.107, 20.112], [8.452, 10.193, 21.798], [4.182, 9.331, 16.006], [6.702, 4.98, 23.755], [1.472, 8.44, 18.536], [3.334, 8.828, 19.972], [3.041, 3.536, 19.753], [1.451, 10.195, 21.794], [1.474, 10.147, 19.667], [10.206, 7.791, 23.804], [5.032, 9.949, 19.656], [4.956, 8.94, 23.378], [1.45, 2.219, 21.987], [3.261, 1.915, 17.972], [3.954, 8.561, 14.173], [7.14, 3.609, 19.485], [10.39, 6.179, 20.221], [6.704, 6.353, 22.282], [4.953, 2.22, 21.988], [10.202, 6.354, 22.28], [6.703, 10.23, 23.757], [3.204, 10.232, 23.746], [9.828, 8.252, 11.857], [3.2, 2.542, 23.802], [3.126, 7.494, 16.683], [4.867, 4.723, 19.686], [7.716, 7.0, 13.626], [10.203, 2.541, 23.805], [10.083, 3.806, 19.43], [7.444, 4.939, 16.171], [10.227, 0.686, 20.204], [8.592, 4.744, 19.774], [3.303, 0.556, 16.403], [0.772, 0.263, 16.23], [9.541, 10.316, 16.183], [9.824, 4.309, 14.623], [4.845, 8.589, 18.012], [6.485, 2.112, 18.491], [7.93, 0.908, 17.994], [6.844, 8.899, 19.516], [4.859, 4.467, 15.732], [6.666, 3.651, 14.08], [1.531, 9.229, 15.537], [0.895, 3.42, 14.305], [10.11, 7.573, 14.274], [8.416, 8.638, 13.066], [5.1, 0.812, 18.207], [1.084, 7.434, 15.284], [7.178, 2.383, 12.972], [7.542, 7.58, 16.598], [2.051, 5.88, 14.997], [3.174, 7.489, 18.648], [9.54, 8.859, 19.013]]}, "run_times": ["melt and quench of 2 cells with the learned potential PET-MAD, 64 runs (168 atoms): 2,744 to 5,994 s each on 4 vCPUs (AMD EPYC, Intel Xeon).", "r²SCAN relaxation, 128 runs (168 atoms): 97 to 1,153 s each on 16 vCPUs (AMD EPYC, Intel Xeon).", "HSE06 single point, 4 runs (168 atoms): 422 to 689 s each on 16 vCPUs (AMD EPYC, Intel Xeon)."]}